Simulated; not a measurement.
{"title": "YBr₃ leaving (*Br)₂(*O)₂(*OH)₃YBr, on bare bixbyite Y₂O₃(111) (after 3 HBr)", "sort": "desorption of a product", "process": "chemical etching, by neutral molecules or atoms in a vacuum, with no ions, light or solvent", "equation": "(*Br)₂(*O)₂(*OH)₃YBr → the surface without it + YBr₃(g)", "notation": "A star marks an atom that is bound to the rest of the solid, a dot a dangling bond, and (g) one molecule or atom in the gas.", "surface": "bare bixbyite Y₂O₃(111). The surface had already been through *Y + *O + HBr(g) → *Y–Br + *O–H. Then came *YBr + *O + HBr(g) → *YBr–Br + *O–H. Then came *YBr₂ + *O + HBr(g) → *YBr₂–Br + *O–H. Each earlier step gave the lowest such product that a search found, whatever its barrier. A freer search of one of those steps ended with another bond broken, and the search for this step didn't start from that form, whatever its energy.", "series": [{"series": "A surface atom desorbs with its end groups (the earlier steps: 3 × HBr on one cation; what leaves with it: Br₃)", "what_changes": "the surface and its site", "here": "bare bixbyite Y₂O₃(111); Y"}, {"series": "A surface atom desorbs with its end groups (the surface: bare bixbyite Y₂O₃(111); the earlier steps: 3 × HX on one Y; what leaves with it: X₃; the atom: Y)", "what_changes": "the halogen X", "here": "Br"}], "method": {"slab": "The slab was cut from the bulk crystal, with 3 trilayers, of which the lowest is held. Its back is bare and relaxed. For this record DFT relaxed all but the 40 held atoms of the slab's 126 (Y₄₈H₃O₇₂Br₃), in a periodic cell of 14.97 by 14.97 Å at 120° (1.94 nm²) that is 25 Å high.", "dft": "Plane-wave PAW DFT, with a cutoff of 540 eV (around which the plane waves fade out), the Γ point alone, Gaussian smearing of 0.01 eV and a dipole correction. Each gas is one molecule in a box, at the same cutoff. Structures were converged on r²SCAN+rVV10's own forces, to 0.03 eV/Å unless a doubt says otherwise, by our optimiser, in which a learned potential only chooses the next point. Each energy is then a single point with a search for lower electronic states, magnetic ones included. The values in HSE06-D3(BJ), rev-vdW-DF2, RPBE and ωB97M-V are such single points on r²SCAN+rVV10's structures, and not those methods' own minima or saddles. RPBE has no dispersion term, so can put a state that dispersion binds, as it does a large adsorbed molecule, far too high.", "search": "Paths were searched with the potential PET-MAD (PET-MAD-S 1.6, learned from r²SCAN without spin), with D3(BJ) added. From 1 choice of reacting atoms it relaxed 240 poses with the bonds half made, tried to climb from 4 of them to saddles, and drove the bonds from 30 other starts, and found 19 paths, repeats included. A path, or another reaction altogether, may exist. Beside those counts, a second search from 21 new starts, with another learned potential, offered DFT no further path.", "warnings": "The optimiser's points go through the program's interface for dynamics, which can warn of a trajectory's energy whenever the search jumps to an unrelated structure. A real change of electronic state at a given structure shows against its single point, and is then listed as a doubt."}, "known_errors": ["This sort of step hasn't been checked against measurements. Where 17 saddles from the same search were set against experiments, mostly for small molecules on silicon and metals, r²SCAN+rVV10's energy from the gas was off by 0.38 eV on average (70% of their mean size), and too low in 16.", "In a random 44 steps with a whole barrier, a harder search from another seed moved that by a mean 0.04 eV (3%), and lowered no highest saddle by over 0.05 eV, but in two it found only a barrier 0.3 or 0.5 eV (5 or 48%) higher. Of eight with a partial or stray path, it lowered one by 1.05 eV (75% of those barriers' mean). Of 11 with no barrier, it gave a saddle in one. ", "Energies are electronic ones, extrapolated to no smearing, with no zero-point, thermal or entropy terms and no spin–orbit coupling. They hold for this slab and coverage, and the slab's size wasn't varied for this case.", "A surface that earlier steps prepared may not be in its lowest form. "], "reacting_bonds": {"mechanism_searched": "The reacting Y atom and its Br₃ are drawn away from every atom that holds them. They may rest on others before they desorb.", "where_the_product's_search_began": "directly", "bonds_to_break": ["Y103–O83", "Y103–O85", "Y103–O88", "Y103–O115", "Y103–O118", "Br121–Y99", "Br121–Y106", "Br123–Y97"]}, "outcome": "No path for this step was found, so the barrier is unknown. The search ended thus: “The search hadn't ended after 540 DFT calculations.” The product is the lowest that a separate search with the potential found, relaxed by DFT. That was the first search's, and a lower one was then found.", "values": [{"quantity": "barrier", "definition": "No path was found.", "eV": null}, {"quantity": "reaction energy", "definition": "The energy of the products apart less that of the surface before the step. It's negative where the step releases energy. The surface after is the lowest of 4 relaxed forms.", "eV": {"r²SCAN+rVV10": 5.87, "HSE06-D3(BJ)": 6.2, "rev-vdW-DF2": 5.22, "RPBE": 3.17, "ωB97M-V": 6.16}, "agreement": "The slab's 4 methods with dispersion agree on the sign, and span 0.98 eV, or 17% of r²SCAN+rVV10's value. RPBE, without dispersion, has the same sign as r²SCAN+rVV10."}, {"quantity": "reaction energy to the lowest product found", "definition": "The same equation's energy, to the lowest product found, which another step's search on this surface had reached in another program, and DFT relaxed again here. No path to that product was calculated. This case's series take this value. Its route or site: directly. In it O83 is bonded to Y56, Y100 and Y98; O85 is bonded to H126, Y97, Y61 and Y95; O88 is bonded to Y68, Y99 and Y106; Y97 is bonded to O71, O114, O90, O91 and O85; Y99 is bonded to O113, O77, O88, O109 and O90; Y106 is bonded to O80, O109, O115, O111 and O88; O115 is bonded to H124, Y106 and Y98; O118 is bonded to H122, Y95 and Y100. In the lowest product the surface's protons have also moved (H126 from O83 to O85).", "eV": {"r²SCAN+rVV10": 5.65, "HSE06-D3(BJ)": 5.98, "rev-vdW-DF2": 4.98, "RPBE": 2.92, "ωB97M-V": 5.9}, "agreement": "The slab's 4 methods with dispersion agree on the sign, and span 1.00 eV, or 18% of r²SCAN+rVV10's value. RPBE, without dispersion, has the same sign as r²SCAN+rVV10."}], "states": {"about": "All of these are r²SCAN+rVV10's, unless a key names another method. An atom's number is its place in the cell, and a bonded neighbour is any atom within about 1.3 times the sum of the covalent radii, which at a saddle can be a mere contact. Energies count from the surface before the step, with any arriving gas far away. Stiff vibrations are the harmonic ones above 1300 cm⁻¹, of the atoms around the reacting bonds alone. A slab's gap and edges are those of the whole thin slab at its k-points, surface states and underside included, so they aren't the material's own. Where a molecule has no bound empty level, its LUMO is a state of its box. The dipole is the whole cell's, and is positive where its positive end is on top.", "in_order": [{"state": "the surface before the step", "is": "a minimum", "energy_eV": 0.0, "lengths_Å": {"Y103–O83": 2.62, "Y103–O85": 2.29, "Y103–O88": 2.2, "Y103–O115": 2.41, "Y103–O118": 2.46, "Br121–Y99": 3.09, "Br121–Y106": 2.89, "Br123–Y97": 2.81}, "stiff_vibrations_per_cm": [3488, 3559, 3589], "bonded_neighbours_Å": {"O83": "H126 0.97, Y56 2.37, Y100 2.51, Y103 2.62, Y98 2.64", "O85": "Y61 2.28, Y103 2.29, Y97 2.35, Y95 2.38", "O88": "Y103 2.20, Y68 2.23, Y99 2.34, Y106 2.42", "Y97": "O114 2.20, O71 2.26, O90 2.26, O91 2.32, O85 2.35, Br123 2.81", "Y99": "O113 2.17, O109 2.23, O77 2.33, O88 2.34, O90 2.39, Br121 3.09", "Y103": "O88 2.20, O85 2.29, O115 2.41, O118 2.46, O83 2.62, Br125 2.94, Br123 2.95, Br121 3.31", "Y106": "O109 2.17, O111 2.22, O80 2.24, O115 2.32, O88 2.42, Br121 2.89", "O115": "H124 0.98, Y98 2.30, Y106 2.32, Y103 2.41", "O118": "H122 0.97, Y95 2.26, Y100 2.33, Y103 2.46", "Br121": "Y106 2.89, Y99 3.09, Y103 3.31", "Br123": "Y97 2.81, Y103 2.95"}, "bader_charges_e": {"O83": -1.38, "O85": -1.46, "O88": -1.46, "Y97": 2.18, "Y99": 2.22, "Y103": 2.21, "Y106": 2.2, "O115": -1.38, "O118": -1.39, "Br121": -0.77, "Br123": -0.76}, "gap_eV": {"r²SCAN+rVV10": 2.79, "HSE06-D3(BJ)": 3.44}, "band_edges_from_the_vacuum_eV": {"r²SCAN+rVV10": {"highest_filled": -6.06, "lowest_empty": -3.27}, "HSE06-D3(BJ)": {"highest_filled": -6.54, "lowest_empty": -3.1}}, "dipole_e_Å": -1.19}, {"state": "the surface after the step", "is": "a minimum", "stiff_vibrations_per_cm": [3623, 3682, 3872], "bonded_neighbours_Å": {"O83": "H126 0.97, Y56 2.29, Y100 2.41, Y98 2.48", "O85": "Y97 2.15, Y61 2.18, Y95 2.26", "O88": "Y68 2.16, Y99 2.20, Y106 2.26", "Y97": "O85 2.15, O71 2.21, O114 2.22, O90 2.23, O91 2.34", "Y99": "O88 2.20, O77 2.20, O113 2.20, O109 2.26, O90 2.35", "Y106": "O80 2.19, O109 2.20, O111 2.24, O115 2.25, O88 2.26", "O115": "H124 0.97, Y106 2.25, Y98 2.27", "O118": "H122 0.96, Y100 2.25, Y95 2.27"}, "bader_charges_e": {"O83": -1.37, "O85": -1.42, "O88": -1.42, "Y97": 2.16, "Y99": 2.2, "Y106": 2.2, "O115": -1.35, "O118": -1.34}, "gap_eV": {"r²SCAN+rVV10": 3.47, "HSE06-D3(BJ)": 4.33}, "band_edges_from_the_vacuum_eV": {"r²SCAN+rVV10": {"highest_filled": -5.59, "lowest_empty": -2.12}, "HSE06-D3(BJ)": {"highest_filled": -6.25, "lowest_empty": -1.92}}, "dipole_e_Å": 0.06}, {"state": "the leaving gas", "is": "a molecule of YBr₃", "bonded_neighbours_Å": {"Y103": "Br125 2.58, Br123 2.58, Br121 2.58", "Br121": "Y103 2.58", "Br123": "Y103 2.58"}, "bader_charges_e": {"Y103": 2.07, "Br121": -0.69, "Br123": -0.69}, "homo_lumo_gap_eV": {"r²SCAN+rVV10": 4.21, "HSE06-D3(BJ)": 4.8}}]}, "structures": {"about": "Positions in Å of the reacting groups and the atoms that hold them, with the vacuum along +z. The minima and saddles are r²SCAN+rVV10's. The slab is periodic in its plane, so two bonded atoms may be printed a cell apart.", "the surface before the step": "Y56 13.11 1.42 9.76; Y61 11.21 -2.15 10.04; Y68 9.11 1.16 10.29; O71 9.51 -3.49 10.62; O77 7.19 0.06 10.86; O80 9.30 3.36 11.06; O83 13.05 0.71 12.02; O85 11.25 -1.74 12.28; O88 9.56 0.76 12.43; O90 7.76 -2.26 12.53; O91 9.13 -5.63 12.68; Y95 13.11 -3.08 12.91; Y97 9.69 -3.39 12.87; Y98 13.40 3.15 12.97; Y99 7.47 0.03 13.17; Y100 15.07 -0.01 13.33; Y103 11.18 0.02 13.73; Y106 9.19 3.00 13.27; O109 7.17 2.24 13.11; O111 9.36 5.19 13.57; O113 5.53 -0.85 13.57; O114 11.55 -4.42 13.43; O115 11.38 2.42 13.79; O118 13.26 -1.22 14.19; Br121 8.81 1.36 15.61; H122 13.23 -1.06 15.15; Br123 9.66 -1.96 15.29; H124 11.52 2.45 14.76; Br125 12.46 0.85 16.25; H126 12.82 -0.19 11.73", "the surface after the step": "Y56 13.12 1.41 9.79; Y61 11.22 -2.14 10.06; Y68 9.12 1.18 10.26; O71 9.45 -3.51 10.60; O77 7.13 0.06 10.82; O80 9.26 3.42 11.03; O83 13.21 0.84 12.00; O85 11.19 -1.93 12.23; O88 9.36 0.92 12.38; O90 7.80 -2.21 12.66; O91 9.13 -5.65 12.67; Y95 13.06 -3.00 12.94; Y97 9.70 -3.38 12.79; Y98 13.36 3.11 12.99; Y99 7.42 0.08 13.00; Y100 15.05 -0.01 13.31; Y106 9.22 3.03 13.19; O109 7.21 2.25 13.63; O111 9.37 5.23 13.59; O113 5.51 -0.84 13.58; O114 11.50 -4.39 13.61; O115 11.32 2.45 13.75; O118 13.45 -1.23 14.31; H122 12.79 -0.91 14.93; H124 11.19 1.53 13.48; H126 12.53 0.18 12.22"}, "run_times": ["search for the lowest product with the learned potential PET-MAD and D3(BJ), 6 runs (122 to 126 atoms): 408 to 683 s each on 16 vCPUs (AMD EPYC, Intel Xeon).", "r²SCAN+rVV10 relaxation, with the learned potential PET-MAD choosing the steps, 15 runs (120 to 126 atoms): 43 to 143 s each on 16 vCPUs (AMD EPYC, Intel Xeon).", "r²SCAN+rVV10 single point, with a search for lower electronic states, 16 runs (120 to 126 atoms): 104 to 367 s each on 16 vCPUs (AMD EPYC, Intel Xeon).", "r²SCAN+rVV10 relaxation of a molecule in the DFT code, with the learned potential PET-MAD choosing the steps, 3 runs (2 to 4 atoms): 13 to 39 s each on 8 vCPUs (AMD EPYC).", "r²SCAN+rVV10 single point of a molecule in the DFT code, with a search for lower electronic states, 3 runs (2 to 4 atoms): 16 to 38 s each on 8 vCPUs (AMD EPYC).", "relaxations with the learned potential PET-MAD and D3(BJ) (126 atoms): 226 s on 8 vCPUs (Intel Xeon).", "search for the step's paths with the learned potential PET-MAD and D3(BJ), 2 runs (126 atoms): 3,811 to 4,510 s each on 16 vCPUs (AMD EPYC, Intel Xeon).", "starts for a second search with the learned potential PET-MAD and D3(BJ), 2 runs (126 atoms): 230 to 242 s each on 8 vCPUs (Intel Xeon).", "searches for saddles and their ends with a learned potential, and not DFT, 2 runs (126 atoms): 68 to 148 s each on one shared H100.", "r²SCAN+rVV10 search for saddles and their ends in the DFT code, with the learned potential PET-MAD choosing the steps, 2 runs (126 atoms): 8,275 to 10,667 s each on 16 vCPUs (AMD EPYC).", "rev-vdW-DF2 single point, with a search for lower electronic states, 3 runs (122 to 126 atoms): 81 to 87 s each on 16 vCPUs (Intel Xeon).", "RPBE single point, with a search for lower electronic states, 3 runs (122 to 126 atoms): 63 to 71 s each on 16 vCPUs (Intel Xeon).", "HSE06-D3(BJ) single point, with a search for lower electronic states, 3 runs (122 to 126 atoms): 21 to 26 s each on one H100.", "ωB97M-V single point, with a search for lower electronic states, 3 runs (122 to 126 atoms): 49 to 65 s each on one H100.", "rev-vdW-DF2 single point of a molecule in the DFT code, with a search for lower electronic states (4 atoms): 25 s on 8 vCPUs (AMD EPYC).", "RPBE single point of a molecule in the DFT code, with a search for lower electronic states (4 atoms): 13 s on 8 vCPUs (AMD EPYC).", "HSE06-D3(BJ) single point of a molecule in the DFT code, with a search for lower electronic states (4 atoms): 30 s on 8 vCPUs (Intel Xeon).", "ωB97M-V single point of a molecule in the DFT code, with a search for lower electronic states (4 atoms): 63 s on 8 vCPUs (AMD EPYC).", "r²SCAN+rVV10 force constants by finite differences in the DFT code, 2 runs (122 to 126 atoms): 1,352 to 2,039 s each on 16 vCPUs (Intel Xeon).", "r²SCAN+rVV10 force constants by finite differences in the DFT code (4 atoms): 71 s on 8 vCPUs (AMD EPYC)."]}